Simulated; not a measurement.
{"material": "amorphous Ca₄₀Al₃₈Si₂₂ oxide", "nominal_atomic_percent": {"Al": 15.77, "Ca": 16.6, "O": 58.51, "Si": 9.13}, "how_its_cells_were_made": "The learned potential PET-MAD-S 1.6 cooled 6 melts of about 101 atoms (starting temperature 3800 to 4000 K) at 83 to 88 K/ps, with its pressure corrected to DFT's, to 45% of their starting temperature, and then to 300 K in a few ps. VASP, in r²SCAN+rVV10 without spin, then relaxed each glass's atoms and volume at 0 K. Springs kept the hot anions from pairing. So fast a quench leaves more disorder than a real glass has, and the composition may really crystallise or unmix.", "cell": "Number 4 of 6. One cell's values scatter about the glass's.", "atoms_in_the_cell": {"Al": 16, "Ca": 17, "O": 61, "Si": 10}, "structure": {"method": "A learned potential's quench, last relaxed in r²SCAN+rVV10 by our DFT code.", "cubic_cell_side_angstrom": 11.194, "positions_angstrom": {"Al": [[3.38, 9.33, 6.29], [7.2, 6.11, 5.37], [9.6, 6.55, 10.5], [4.98, 1.59, 11.05], [2.84, 2.42, 1.91], [6.59, 7.87, 0.27], [1.72, 10.8, 4.04], [1.96, 7.79, 3.99], [4.29, 6.54, 9.62], [1.72, 7.85, 8.56], [4.17, 6.59, 2.04], [10.1, 4.33, 2.6], [11.14, 10.21, 10.36], [0.11, 6.43, 2.02], [9.65, 3.56, 10.81], [4.43, 6.47, 6.4]], "Ca": [[10.14, 8.87, 7.9], [9.7, 7.87, 4.06], [1.8, 8.27, 0.46], [7.75, 11.06, 9.56], [5.0, 3.68, 4.28], [3.0, 10.99, 9.22], [5.09, 3.49, 8.32], [1.12, 3.25, 4.42], [6.18, 0.64, 6.46], [7.6, 2.28, 1.47], [1.5, 5.02, 11.02], [7.43, 5.76, 2.16], [7.06, 6.59, 8.75], [9.79, 5.04, 7.59], [8.64, 11.1, 4.32], [5.63, 8.49, 3.85], [0.01, 1.57, 8.58]], "O": [[0.6, 4.69, 2.23], [4.74, 5.01, 10.38], [5.24, 10.17, 2.03], [10.07, 4.93, 9.9], [6.35, 0.54, 0.13], [9.13, 3.88, 1.24], [4.96, 4.97, 2.02], [7.38, 4.3, 8.48], [3.96, 11.0, 6.42], [7.41, 0.31, 2.47], [9.83, 3.25, 3.97], [2.73, 9.05, 7.86], [2.89, 6.4, 0.93], [0.74, 8.92, 9.54], [9.5, 2.79, 7.91], [0.0, 2.72, 10.84], [4.87, 6.03, 8.03], [4.32, 1.61, 9.5], [2.03, 1.23, 7.63], [7.47, 7.08, 3.97], [5.7, 3.05, 0.52], [0.87, 7.87, 2.62], [9.98, 10.81, 9.23], [2.12, 9.32, 4.98], [0.48, 4.58, 6.28], [5.72, 7.42, 1.71], [9.25, 9.6, 2.7], [3.57, 7.32, 3.5], [2.55, 6.75, 9.58], [0.77, 6.83, 4.89], [7.83, 1.94, 5.27], [6.96, 1.7, 8.24], [9.25, 7.21, 8.92], [3.36, 9.96, 0.1], [6.82, 9.92, 5.22], [7.41, 9.83, 7.76], [0.62, 6.98, 7.48], [7.26, 3.72, 3.42], [8.31, 4.72, 5.62], [11.13, 9.64, 0.81], [7.31, 9.47, 0.47], [3.91, 1.1, 1.24], [4.21, 2.35, 6.27], [2.05, 1.04, 5.03], [10.17, 0.7, 1.22], [4.58, 8.16, 5.94], [7.4, 7.42, 6.59], [7.97, 6.72, 0.07], [1.0, 0.45, 10.58], [8.41, 2.46, 10.24], [2.79, 5.91, 6.24], [3.11, 3.08, 3.44], [3.13, 3.54, 0.59], [0.09, 10.87, 3.42], [11.08, 6.73, 0.31], [5.55, 5.51, 5.43], [9.72, 6.05, 2.76], [9.2, 9.22, 5.87], [1.25, 1.78, 1.82], [2.73, 10.44, 2.68], [5.54, 7.68, 10.09]], "Si": [[3.75, 10.65, 1.48], [0.34, 1.42, 0.57], [7.63, 9.06, 6.36], [10.46, 10.41, 2.07], [4.6, 4.26, 0.6], [8.05, 2.83, 8.63], [1.19, 6.02, 6.24], [8.29, 3.36, 4.65], [3.04, 1.2, 6.36], [6.66, 10.66, 1.34]]}}, "density": {"method": "The volume that VASP's r²SCAN+rVV10 gave after the learned potential's quench.", "known_error": "It was 4% from the measured density (root mean square) in 45 oxide glasses and dense films.", "g_per_cm3": 2.81}, "thermal_conductivity": {"method": "Calculated by the harmonic theory of Allen and Feldman, in r²SCAN+rVV10 without spin, by our plane-wave PAW DFT code. That relaxed the cell's atoms again at its volume, to 0.003 eV/Å, and found its force constants by perturbation theory, at 500 eV and Γ. They were interpolated to 4×4×4 wavevectors, with the long-ranged forces of the Born charges. A mode's diffusivity sums its couplings to the others by the heat flux, and we gave that sum's delta function a Gaussian's standard deviation of 1.2 meV, which is four spacings of the lower half of the modes. The modes have Bose–Einstein statistics, and the structure is frozen at every temperature. Anharmonicity, the long free paths of sound waves, any electrons' heat and a film's interfaces are left out.", "known_error": "It usually reads low, and it failed its check on films. For about 55 bulk oxide glasses at room temperature, it gave a median 0.8 of the measured value, and 0.65 to 1.1 for eight in ten. About a quarter of those were measured as diffusivities, which we multiplied by our own heat capacities. For 19 oxide and nitride films the median was 0.8 too, but that range was 0.5 to 1.6, and it predicted the changes between one laboratory's films no better than assuming none. In–Zn and In–Ga–Zn oxides read 0.45 to 0.75, and no oxide of Hf or Zr could be checked. Other temperatures are nearly unchecked, and the cold values can be much lower still, as Si₃N₄'s was at 100 K.", "at_300_k_w_per_m_k": 0.893, "along_x_y_and_z_at_300_k_w_per_m_k": [0.836, 0.923, 0.921], "by_temperature_w_per_m_k": {"100 K": 0.475, "150 K": 0.65, "200 K": 0.763, "250 K": 0.839, "300 K": 0.893, "400 K": 0.962, "500 K": 1.0, "600 K": 1.03}}, "dielectric_response": {"method": "Perturbation theory in r²SCAN+rVV10 by our DFT code, on a shifted 2×2×2 mesh, with the ions' part from the harmonic modes at Γ. One soft mode can dominate that part in a cell.", "known_error": "These weren't themselves checked against measurements. In 356 oxide cells both constants were a median 2% above those of a method in VASP, whose static constant erred by about 25% against measured oxides. That one was 1.6 to 1.8 times too high for five of nine films with much La or Zr, and only 0.4 to 0.6 of the four highest measured constants, those of Nb₂O₅, SrTa₂O₆, LaLuO₃ and a bismuth borate.", "electronic_dielectric_constant": 2.7, "static_dielectric_constant": 9.31, "mean_born_charges_e": {"Al": 2.54, "Ca": 2.33, "O": -1.81, "Si": 2.98}}, "run_times": ["r²SCAN+rVV10 relaxation, perturbation theory with a field and Allen–Feldman sums in our DFT code (104 atoms): 478 s on 16 vCPUs (AMD EPYC)."]}